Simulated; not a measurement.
{"material": "amorphous Zn₄₇In₃₉Sn₁₄ oxide", "family": "amorphous oxide semiconductors", "design": {"base": "Zn", "second": "In", "second_percent": 39, "third": "Sn", "third_percent": 14, "fourth": null, "fourth_percent": 0}, "nominal_atomic_percent": {"In": 16.7, "O": 57.17, "Sn": 6.0, "Zn": 20.13}, "method": "One cell of this glass, which learned potentials quenched from the melt and DFT then relaxed. One cell's values scatter about the glass's. Springs kept the hot anions from pairing. So fast a quench leaves more disorder than a real glass has, and the composition may really crystallise or unmix. VASP then calculated the cells in r²SCAN+rVV10 at one k-point, without spin. A cell counts as relaxed if no force is over 0.15 eV/Å. A learned potential proposes how the ions follow a strain or a field, and directions in which it slides are pinned. That can leave one cell's modulus a fifth too high. The moduli are Voigt's averages, an upper bound. Neighbours are counted within 1.32 times the cation's usual distance to its three nearest anions, and their means are over the cations. The mean bond length averages each kind of bond's median. The formation energy is from the elements' crystals and molecules, whose runs had their own cutoff and k-meshes, with no correction. The electrons' responses are plain r²SCAN's. ε∞ is from our DFT code, by perturbation theory on a 3×3×3 mesh, with the cells as VASP had relaxed them. The ions' part of κ is VASP's, with Born charges from a finite field at one k-point. The spectrum is VASP's, of independent electrons on a 3×3×3 mesh, with the empty bands raised by HSE06's shift. Tauc's line is fitted where α is 30,000 to 200,000 per cm, and no gap is given where it ends well below the cells' lowest transitions. The index is at 633 nm, from our DFT code's ε∞, with that spectrum's dispersion.", "check_against_measurements": {"summary": "Against measurements on dense films and bulk glasses of oxides and oxynitrides, this method's mean error, and its root-mean-square error in a change, were: density 1% low and 5% (45 cases); Young's modulus 18% low and 21% (29 cases); index 1% high and 3% (34 cases); dielectric constant κ 3% low and 37% (76 cases); Tauc gap 13% low and 23% (31 cases, and 1 with no value). Over amorphous materials of all sorts, they were 1% high and 2% for 50 bond lengths, and 1% high and 13% for 53 coordination numbers. No formation energy or thermal conductivity was compared. Those cases had ε∞ from VASP's finite field at one k-point, so the index and κ with our DFT code's ε∞ haven't been compared with measurements.", "properties": {"density": {"bar": "met", "least_change_taken_as_resolved": "12%"}, "Young's modulus": {"bar": "missed, with an error in a change of 21% (23% among films), against a bar of 11% and 64% for predicting no change", "least_change_taken_as_resolved": "26%"}, "refractive index": {"bar": "missed, with an error in a change of 4.1% among films, against a bar of 3.5% and 19% for predicting no change", "least_change_taken_as_resolved": "7%"}, "dielectric constant κ": {"bar": "missed, with an error in a change of 37% (45% among films), against a bar of 15% and 90% for predicting no change", "least_change_taken_as_resolved": "57%"}, "mean bond length": {"bar": "missed, with an error in a change of 2.7% among films, against a bar of 2% and 22% for predicting no change", "least_change_taken_as_resolved": "4%"}, "mean coordination number": {"bar": "missed, with an error in a change of 13% (15% among films), against a bar of 10% and 69% for predicting no change", "least_change_taken_as_resolved": "17%"}}}, "atoms_in_the_cell": {"In": 16, "O": 55, "Sn": 6, "Zn": 19}, "density_g_per_cm3": 6.223, "youngs_modulus_gpa": 91.752, "mean_coordination": 4.927, "mean_bond_length_angstrom": 2.067, "formation_energy_ev_per_atom": -1.662, "static_dielectric_constant": 13.658, "refractive_index": 2.191, "bulk_modulus_gpa": 89.019, "shear_modulus_gpa": 34.54, "electronic_dielectric_constant": 4.423, "hse06_gap_between_levels_at_gamma_ev": 2.133, "failures": [], "structure_from_the_learned_potential": {"cubic_cell_side_angstrom": 10.802, "positions_angstrom": {"In": [[6.045, 6.096, 3.864], [3.175, 0.6, 8.318], [2.88, 0.741, 4.761], [9.628, 4.572, 10.65], [9.294, 1.527, 1.865], [0.834, 0.448, 0.022], [0.724, 6.921, 0.398], [6.678, 0.169, 3.289], [5.933, 0.661, 6.59], [6.28, 0.113, 10.402], [6.645, 3.166, 1.099], [4.369, 3.257, 3.751], [1.504, 3.013, 1.991], [10.742, 7.972, 5.558], [4.263, 5.85, 1.002], [4.223, 8.624, 2.588]], "O": [[7.747, 8.929, 3.174], [3.638, 4.417, 10.474], [9.778, 6.7, 6.918], [3.207, 1.743, 2.857], [7.3, 9.155, 0.047], [10.583, 3.4, 9.122], [2.088, 2.156, 0.164], [8.031, 4.115, 6.858], [6.196, 10.053, 5.128], [4.951, 5.085, 8.026], [7.095, 6.899, 8.606], [4.22, 7.37, 4.32], [5.106, 10.362, 1.958], [9.72, 9.144, 8.848], [6.958, 6.953, 5.617], [5.917, 1.919, 4.559], [10.637, 9.448, 3.846], [7.764, 4.762, 4.037], [10.555, 8.788, 1.142], [10.701, 3.492, 3.341], [10.125, 6.243, 9.592], [9.688, 6.783, 4.157], [9.303, 1.223, 6.751], [8.65, 0.993, 3.783], [5.159, 1.963, 10.776], [5.195, 4.601, 5.123], [8.727, 3.545, 1.369], [6.93, 0.025, 8.345], [2.005, 5.243, 8.357], [3.827, 10.756, 6.462], [0.938, 4.645, 0.547], [4.063, 7.789, 7.324], [9.148, 9.454, 6.039], [5.614, 7.072, 2.037], [0.515, 1.035, 2.107], [3.107, 2.68, 8.48], [0.857, 1.318, 5.022], [9.67, 6.277, 1.553], [1.378, 9.171, 6.581], [6.751, 4.095, 10.0], [2.417, 10.055, 1.051], [1.81, 7.862, 9.657], [5.503, 2.484, 7.507], [2.417, 4.347, 3.479], [7.212, 1.173, 1.45], [1.314, 0.076, 8.886], [4.462, 7.307, 10.25], [1.735, 6.887, 5.238], [4.28, 10.42, 9.775], [5.313, 4.323, 2.186], [2.99, 2.792, 5.55], [9.572, 0.629, 10.769], [0.028, 4.146, 6.328], [2.601, 7.016, 1.797], [2.788, 9.597, 4.0]], "Sn": [[9.934, 0.269, 5.082], [4.939, 3.361, 9.286], [3.058, 8.381, 5.729], [1.128, 3.409, 4.945], [1.791, 3.729, 9.66], [9.395, 8.038, 2.631]], "Zn": [[0.837, 9.051, 8.442], [3.762, 0.819, 1.112], [2.456, 6.286, 3.607], [9.382, 4.894, 2.976], [9.632, 2.982, 7.407], [8.936, 7.422, 8.526], [3.369, 6.544, 8.716], [7.056, 4.954, 8.256], [3.253, 8.917, 10.415], [9.148, 9.55, 10.671], [8.763, 10.512, 7.864], [7.551, 8.715, 5.164], [1.211, 9.957, 2.586], [4.198, 3.871, 6.668], [0.269, 5.571, 7.744], [6.944, 3.441, 5.328], [6.299, 7.753, 10.164], [8.604, 5.712, 5.666], [5.756, 6.989, 7.101]]}}, "structure_relaxed_by_dft": {"cubic_cell_side_angstrom": 10.762, "positions_angstrom": {"In": [[6.027, 6.096, 3.849], [3.176, 0.595, 8.273], [2.862, 0.743, 4.74], [9.561, 4.551, 10.591], [9.264, 1.517, 1.865], [0.83, 0.423, 0.015], [0.716, 6.889, 0.389], [6.647, 0.151, 3.282], [5.931, 0.66, 6.569], [6.261, 0.097, 10.392], [6.624, 3.154, 1.111], [4.352, 3.251, 3.745], [1.502, 3.005, 1.973], [10.717, 7.942, 5.53], [4.226, 5.815, 1.004], [4.179, 8.599, 2.538]], "O": [[7.697, 8.866, 3.173], [3.624, 4.384, 10.438], [9.739, 6.696, 6.888], [3.193, 1.741, 2.84], [7.284, 9.107, 0.092], [10.545, 3.371, 9.091], [2.084, 2.132, 0.152], [8.007, 4.1, 6.839], [6.168, 10.0, 5.121], [4.941, 5.081, 8.01], [7.061, 6.887, 8.607], [4.218, 7.365, 4.292], [5.093, 10.327, 1.931], [9.705, 9.116, 8.828], [6.936, 6.908, 5.618], [5.891, 1.903, 4.539], [10.582, 9.403, 3.83], [7.721, 4.741, 4.01], [10.54, 8.758, 1.143], [10.653, 3.465, 3.32], [10.084, 6.217, 9.544], [9.691, 6.73, 4.123], [9.241, 1.226, 6.726], [8.612, 0.972, 3.774], [5.15, 1.961, 10.735], [5.165, 4.602, 5.107], [8.703, 3.524, 1.367], [6.905, 0.043, 8.343], [2.005, 5.204, 8.296], [3.822, 10.693, 6.419], [0.928, 4.629, 0.536], [4.049, 7.79, 7.316], [9.118, 9.409, 6.043], [5.597, 7.05, 2.001], [0.519, 1.023, 2.095], [3.106, 2.67, 8.433], [0.845, 1.318, 5.01], [9.591, 6.258, 1.515], [1.371, 9.193, 6.522], [6.762, 4.081, 9.973], [2.42, 10.001, 1.038], [1.799, 7.811, 9.596], [5.497, 2.486, 7.461], [2.407, 4.341, 3.453], [7.19, 1.16, 1.451], [1.315, 0.074, 8.84], [4.431, 7.267, 10.222], [1.756, 6.863, 5.267], [4.273, 10.384, 9.736], [5.287, 4.311, 2.181], [2.966, 2.787, 5.536], [9.533, 0.637, 10.717], [0.001, 4.158, 6.289], [2.574, 7.001, 1.795], [2.769, 9.57, 3.964]], "Sn": [[9.896, 0.259, 5.079], [4.943, 3.348, 9.247], [3.074, 8.393, 5.71], [1.113, 3.403, 4.925], [1.786, 3.707, 9.614], [9.351, 8.0, 2.614]], "Zn": [[0.844, 9.009, 8.38], [3.742, 0.828, 1.084], [2.451, 6.274, 3.619], [9.345, 4.874, 2.955], [9.593, 2.971, 7.386], [8.891, 7.416, 8.488], [3.349, 6.522, 8.679], [7.053, 4.957, 8.234], [3.24, 8.878, 10.35], [9.119, 9.509, 10.642], [8.737, 10.483, 7.864], [7.525, 8.667, 5.176], [1.204, 9.909, 2.574], [4.147, 3.889, 6.652], [0.269, 5.572, 7.712], [6.905, 3.433, 5.325], [6.274, 7.694, 10.197], [8.598, 5.667, 5.64], [5.73, 6.957, 7.1]]}}, "run_times": ["r²SCAN response to a field in our DFT code, 4 runs (96 to 103 atoms): 29 to 31 s each on one H100."]}